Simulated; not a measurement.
{"property": "how strain changes a hop's barrier", "host": "cuprite Cu2O", "formula": "Cu2O", "defect": "an interstitial Ni", "symbol": "Ni_i", "method": "Plane-wave PAW DFT, in a supercell of 120 sites with one k-point away from Γ, Gaussian smearing of 0.01 eV and no symmetry, at 0 K and without vibrations, dispersion or spin–orbit coupling. The starts are the lowest form and the highest saddle of the lowest path for long-range travel that a search with elastic bands had found in r²SCAN, without strain and with an older build. r²SCAN relaxed the atoms to 0.005 eV/Å without strain, and to 0.01 at each strain of the series. The saddle, to twice those forces, came from a minimum-mode search that tested its curvature and order once but not its ends, and was mostly followed by relaxations across that mode and our own Newton steps along it. HSE06, PBEsol and DD-r²SCAN each moved the atoms again, without strain. Each method has its own lattice and elastic constants, and its cutoff's middle is 570 eV in r²SCAN, 510 eV in HSE06, 510 eV in PBEsol and 570 eV in DD-r²SCAN. DD-r²SCAN is a dielectric-dependent global hybrid on r²SCAN, whose 12.1% of exact exchange is the inverse of r²SCAN's optical permittivity. Each relaxed cell was searched for lower electronic states. A strained one starts from the unstrained structure and magnetic order, so another form may come lower under strain. Dipoles come from the stress less the perfect supercell's, averaged over the defect's own symmetry.", "known_error": "This kind missed its check against measurements. The main methods missed five measured migration volumes, all small, by 93% of their mean size on average. Only one was in a host with a gap, germanium, where r²SCAN has the right sign but over twice the size. No saddle's anisotropy was checked. A migration volume can depend on the supercell's size, mostly in oxides and Ge. In r²SCAN a larger supercell changed 13 of 77 migration volumes by over 10% and 0.5 Å³, with a median of 19% among those. Ten of them were among the 32 in oxides, and two among the five in Ge.", "definitions": "Strain and stress are positive in tension. The conventional cell's a lies along x and its b in the plane of x and y, and tensors are listed as xx, yy, zz, yz, xz and xy. The elastic dipole is minus the formation energy's slope in the strain, with the atoms' chemical potentials fixed. The relaxation volume is that energy's slope in the pressure, where 1 Å³ is 6.24 meV/GPa. It's the crystal's change of volume at a fixed number of sites. An atom's listed neighbours are only its nearest, and may leave out bonds that are over about a tenth longer. The barrier is the saddle's energy over the lowest form's, which needn't lie beside it, and leaves out the defect's formation. The migration dipole is the saddle's less the mean over the lowest form's orientations, and a positive migration volume means that pressure raises the barrier. Under biaxial strain the crystal is a film on the named plane with a free face, and under uniaxial stress a bar along the named direction with free sides, both by linear elasticity. Slopes are for the printed orientation under each equivalent plane or direction. The series takes at each sign the one that lowers the energy most, as if the defect could turn, and does so for the form and the saddle separately, so it gives the easiest copy of this hop, which needn't be enough for long-range travel. The barrier's slopes hold only while a strain splits the lowest form's orientations by less than kT.", "notes": ["In its lowest form the added Ni has taken a site of Cu, and the atom between the sites is the Cu that it ousted.", "Another saddle on the path lay within 0.15 eV of this one, and could become the highest under strain.", "Another form lay within 0.15 eV of the lowest, and could fall below it under strain.", "Another path's top lay within 0.15 eV of this saddle, and could come lower under strain.", "This charge needn't be the stable one at a given Fermi level.", "HSE06 has no value for the saddle, since an atom moved 0.88 Å from r²SCAN's structure.", "DD-r²SCAN has no value for the saddle, since its spin was shared out differently."], "host_crystal": {"space_group": "Pn-3m", "a_b_c_Å": {"r²SCAN": [4.247, 4.247, 4.247], "HSE06": [4.282, 4.282, 4.282], "PBEsol": [4.224, 4.224, 4.224], "DD-r²SCAN": [4.249, 4.249, 4.249]}, "volume_per_atom_Å3": {"r²SCAN": 12.77, "HSE06": 13.08, "PBEsol": 12.56, "DD-r²SCAN": 12.78}, "bulk_modulus_GPa": {"r²SCAN": 128, "HSE06": 114, "PBEsol": 132, "DD-r²SCAN": 126}, "elastic_constants_in_r²SCAN_GPa": {"C11": 140, "C12": 122, "C44": 6}, "band_gap_eV": {"r²SCAN": 0.79, "HSE06": 1.97, "PBEsol": 0.56, "DD-r²SCAN": 1.83}, "gap_under_pressure_meV_per_GPa": {"r²SCAN": 18.2, "HSE06": 23.9, "PBEsol": 18.3, "DD-r²SCAN": 20.7}}, "lowest_form": {"charge": 0, "net_spin_μB": 0, "structure_in_r²SCAN": {"point_group_within_0.1_Å": "m", "in_words": "One Ni has 2 O at 1.84 to 1.86 Å and 1 Cu at 2.21 Å, and lies 0.53 Å from a site of Cu, which in the perfect crystal has 2 neighbours at a mean 1.84 Å. One Cu lies between the sites, with 1 O at 1.99 Å, 1 Ni at 2.21 Å, 2 Cu at 2.34 Å, 3 Cu at 2.53 to 2.58 Å and 1 Cu at 2.83 Å. The host's other largest moves are O by 0.58 Å, Cu by 0.54 Å, Cu by 0.53 Å and O by 0.52 Å.", "nearest_atoms_Å": ["Ni 0.32 0.32 -1.01", "Cu -0.32 -0.32 1.01", "O 1.40 1.41 0.00", "O -0.86 -0.88 -1.81", "O -1.22 -1.22 2.53", "Cu -0.12 -2.57 1.61", "Cu -2.58 -0.12 1.62", "Cu 0.11 2.17 1.12", "Cu 2.17 0.12 1.11", "Cu -0.13 -0.14 3.58", "Cu -1.91 -1.92 -0.69", "Cu 2.37 2.36 -1.19", "O 3.44 3.41 -2.24"]}, "Bader_charges_and_volumes_in_r²SCAN": "Ni +0.40 e and 12.5 Å³; Cu +0.17 e and 13.2 Å³; the perfect host's Cu +0.57 e and 13.9 Å³; the perfect host's O -1.15 e and 10.5 Å³", "elastic_dipole_eV": {"r²SCAN": [1.8, 1.8, 2.0, -2.0, -2.0, 0.5], "HSE06": [4.1, 4.1, 4.3, -2.2, -2.2, 0.2], "PBEsol": [0.1, 0.1, 0.5, -1.9, -1.9, 0.6], "DD-r²SCAN": [3.0, 3.0, 3.2, -2.1, -2.1, 0.4]}, "relaxation_volume_Å3": {"r²SCAN": 2.3, "HSE06": 5.8, "PBEsol": 0.3, "DD-r²SCAN": 3.9}}, "saddle": {"charge": 0, "net_spin_μB": 0, "structure_in_r²SCAN": {"point_group_within_0.1_Å": "1", "in_words": "One Ni lies between the sites, with 1 O at 1.79 Å, 2 Cu at 2.28 to 2.30 Å and 4 Cu at 2.48 to 2.50 Å. One Cu lies between the sites, with 2 O at 1.85 Å, 1 Ni at 2.30 Å and 3 Cu at 2.55 to 2.60 Å. One O lies between the sites, with 1 Ni at 1.79 Å, 1 Cu at 1.85 Å and 2 Cu at 2.05 to 2.06 Å. A site of Cu, which in the perfect crystal has 2 neighbours at a mean 1.84 Å, is empty, with 1 O at 2.37 Å from its middle. A site of O, which in the perfect crystal has 4 neighbours at a mean 1.84 Å, is empty, with 2 Cu at 1.61 to 1.64 Å and 1 Cu at 2.15 Å from its middle. The host's other largest moves are Cu by 0.70 Å, Cu by 0.62 Å, Cu by 0.61 Å and O by 0.55 Å.", "nearest_atoms_Å": ["Cu 0.27 0.97 -1.01", "O -0.92 0.01 0.01", "Ni 0.65 -0.59 0.62", "Cu -1.39 -1.98 0.20", "Cu -1.40 -0.21 2.00", "O 1.75 1.74 -1.80", "Cu 0.10 -2.18 2.17", "Cu 2.65 0.31 1.76", "Cu 2.64 -1.74 -0.32", "Cu 0.59 2.77 -2.80", "Cu -1.71 0.48 -2.62", "Cu -1.70 2.59 -0.49"]}, "Bader_charges_and_volumes_in_r²SCAN": "Ni +0.18 e and 13.4 Å³; Cu +0.54 e and 12.6 Å³; O -1.05 e and 11.0 Å³", "elastic_dipole_eV": {"r²SCAN": [0.4, 1.5, 1.8, -2.9, 0.4, -0.2], "PBEsol": [-0.4, 0.4, 0.7, -2.5, 0.7, -0.4]}, "relaxation_volume_Å3": {"r²SCAN": 1.6, "PBEsol": 0.3}}, "hop": {"largest_moves_between_its_ends": "Ni by (0.0, -1.4, -1.4) Å, O by (0.0, 0.9, 0.9) Å and Cu by (0.0, 0.6, 0.6) Å", "barrier_eV": {"r²SCAN": 0.53, "PBEsol": 0.44}, "migration_dipole_eV": {"r²SCAN": [-1.4, -0.3, 0.0, -2.9, 0.4, -0.2], "PBEsol": [-0.7, 0.1, 0.4, -2.5, 0.7, -0.4]}, "migration_volume_Å3": {"r²SCAN": -0.7, "PBEsol": 0.0}, "slopes_of_the_barrier": {"meV_per_%_of_biaxial_strain": {"(0 0 1)": {"r²SCAN": 16, "PBEsol": 13}, "(0 1 0)": {"r²SCAN": 9, "PBEsol": 5}, "(1 0 0)": {"r²SCAN": -22, "PBEsol": -17}}, "meV_per_%_of_strain_under_uniaxial_stress": {"[1 1 0]": {"r²SCAN": 7, "PBEsol": 9}, "[1 0 1]": {"r²SCAN": -4, "PBEsol": -12}, "[1 0 -1]": {"r²SCAN": 8, "PBEsol": 13}, "[1 -1 0]": {"r²SCAN": 0, "PBEsol": -5}, "[0 1 1]": {"r²SCAN": 41, "PBEsol": 40}, "[0 1 -1]": {"r²SCAN": -50, "PBEsol": -45}}}, "classical_rates_with_an_assumed_prefactor_of_1e13_per_s": {"at_400_°C": {"log10_of_hops_per_s": {"r²SCAN": 9.1, "PBEsol": 9.7}, "factor_at_1_GPa_of_pressure": {"r²SCAN": 1.1, "PBEsol": 1.0}, "range_of_the_methods_in_decades": 0.6}}}, "agreement_of_the_methods": "Each of the defect's volumes and slopes has 2 to 4 methods. Of the 11 that aren't close to zero, they agree on every sign, and their range is a median 36% of the largest size.", "series_in_r²SCAN": {"hydrostatic_pressure": {"volume_change_%": [-1.5, 0.0, 1.5], "pressure_GPa": [1.99, 0.0, -1.85], "lowest_form": {"change_in_formation_energy_meV": [16, 0, -36], "mean_distance_from_Ni_to_its_2_nearest_O_Å": [1.843, 1.849, 1.855]}, "saddle": {"change_in_formation_energy_meV": [8, 0, -27], "mean_distance_from_Ni_to_its_1_nearest_O_Å": [1.793, 1.788, 1.783]}, "barrier_eV": [0.519, 0.527, 0.536]}, "biaxial_strain_on_(0 0 1)_unless_another_is_named": {"strain_%": [-2.0, -1.0, 0.0, 1.0, 2.0], "stress_GPa": [-0.95, -0.48, 0.0, 0.48, 0.97], "volume_change_per_unit_strain": 0.25, "lowest_form": {"plane": ["(0 0 1)", "(0 0 1)", null, "(0 1 0)", "(0 1 0)"], "change_in_formation_energy_meV": [4, 2, 0, -5, -8], "mean_distance_from_Ni_to_its_2_nearest_O_Å": [1.847, 1.848, 1.849, 1.85, 1.851]}, "saddle": {"plane": ["(0 0 1)", "(0 0 1)", null, "(1 0 0)", "(1 0 0)"], "change_in_formation_energy_meV": [-30, -14, 0, -26, -53], "mean_distance_from_Ni_to_its_1_nearest_O_Å": [1.79, 1.788, 1.788, 1.784, 1.782]}, "barrier_eV": [0.493, 0.511, 0.527, 0.506, 0.482]}, "uniaxial_stress_along_[1 1 0]_unless_another_is_named": {"strain_%": [-1.0, 0.0, 1.0], "stress_GPa": [-0.2, 0.0, 0.2], "volume_change_per_unit_strain": 0.05, "lowest_form": {"direction": ["[1 0 1]", null, "[1 0 -1]"], "change_in_formation_energy_meV": [-29, 0, -32], "mean_distance_from_Ni_to_its_2_nearest_O_Å": [1.849, 1.849, 1.849]}, "saddle": {"direction": ["[0 1 1]", null, "[0 1 -1]"], "change_in_formation_energy_meV": [-38, 0, -49], "mean_distance_from_Ni_to_its_1_nearest_O_Å": [1.788, 1.788, 1.787]}, "barrier_eV": [0.519, 0.527, 0.51]}}, "run_times": ["r²SCAN relaxation and search for lower states of the perfect supercell, in the DFT code (120 atoms): 319 s on 8 vCPUs (AMD EPYC).", "r²SCAN relaxation and search for lower states, in the DFT code (121 atoms): 814 s on 8 vCPUs (Intel Xeon).", "r²SCAN relaxations and searches for lower states under strain of the perfect supercell, in the DFT code, 8 runs (120 atoms): 534 to 1,272 s each on 8 vCPUs (AMD EPYC, Intel Xeon).", "r²SCAN relaxations and searches for lower states under strain, in the DFT code (121 atoms): 5,419 s on 8 vCPUs (Intel Xeon).", "r²SCAN saddle search and search for lower states, in the DFT code (121 atoms): 2,521 s on 8 vCPUs (Intel Xeon).", "r²SCAN saddle searches and searches for lower states under strain, in the DFT code (121 atoms): 9,000 s on 8 vCPUs (Intel Xeon).", "HSE06 relaxation and search for lower states of the perfect supercell, in the DFT code (120 atoms): 37 s on one H200.", "HSE06 relaxation and search for lower states, in the DFT code (121 atoms): 53 s on one H100.", "HSE06 saddle search and search for lower states, in the DFT code (121 atoms): 386 s on one H100.", "PBEsol relaxation and search for lower states of the perfect supercell, in the DFT code (120 atoms): 108 s on 8 vCPUs (AMD EPYC).", "PBEsol relaxation and search for lower states, in the DFT code (121 atoms): 116 s on 8 vCPUs (Intel Xeon).", "PBEsol saddle search and search for lower states, in the DFT code (121 atoms): 514 s on 8 vCPUs (AMD EPYC 9755).", "DD-r²SCAN relaxation and search for lower states of the perfect supercell, in the DFT code (120 atoms): 50 s on one H100.", "DD-r²SCAN relaxation and search for lower states, in the DFT code (121 atoms): 65 s on one H100.", "DD-r²SCAN saddle search and search for lower states, in the DFT code (121 atoms): 112 s on one H100."]}